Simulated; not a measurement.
{"material": "amorphous La₂O₃", "defect": "Ba in place of La", "method": "These results are calculated by density functional theory, in the hybrid HSE06 unless a key names another functional. The film is modelled by 6 periodic cells, with no surface, which were chosen from 9 for a low energy and a wide gap. First the learned potential PET-MAD-S 1.6 quenched them from the melt at about 400 K/ps, with springs to keep hot anions from pairing. r²SCAN then aged each by keeping whichever of over 100 local disturbances lowered it, and r²SCAN+rVV10 relaxed it to zero stress. Plain r²SCAN then relaxed its atoms once more. Each site is a random La atom of a cell. The film only relaxes about the defect, and isn't melted or annealed with it, so an impurity that was there during growth may be bonded otherwise. Our plane-wave PAW DFT code relaxed each charge at fixed volume and spin, first in r²SCAN (500 eV) from distorted starts and from the neighbouring charges' structures, and then in HSE06 (450 eV) from the best of those, at Γ. Spin–orbit coupling and zero-point motion are left out. Charged cells have Kumagai and Oba's correction, and vertical levels that of Gake et al., both in our own code, with the film's dielectric constants from perturbation theory in r²SCAN, at Γ in one to three of its cells.", "known_error": "In our tests, mostly on vacancies, H and main-group guests in oxides and nitrides, a site's thermodynamic level in HSE06 moved by 0.05 eV in VASP at the same structures (root mean square), by 0.2 in a cell four times as large, and by 0.2 with 60% more starts, which moved a mean of six sites by 0.1. Most hardly moved, and a few by 1 eV or more. Those starts moved HSE06's vertical levels by 0.4 eV, and formation energies in both HSE06 and r²SCAN by 0.2, apart from two sites in Si₃N₄. Where we compared them, HSE06's gaps of such cells lay from about 1.5 eV under measured ones (SiO₂ and AlN) to about 1 over (Nb₂O₅), so whether a level near an edge is in a real film's gap isn't settled.", "check_against_measurements": "In HSE06, eleven vertical levels in amorphous oxides were 0.9 eV from measured absorption, photoemission and detrapping energies (root mean square), which misses our bar of 0.6, though an absorption also has the attraction that these leave out. The error in a change was 1.2 eV, against 2.1 for predicting none. HSE06's thermodynamic levels in two silicate glasses failed against redox potentials in melts: under 80% of pairs were in order, and changes were worse than predicting none. A melt compensates each charge and these cells don't, and the errors follow the defect's charge, by about 1 eV for each unit.", "definitions": "A level is the Fermi level at which two relaxed charges are equal in energy, whatever barrier lies between them. A vertical level keeps the atoms of its first charge, and has no attraction between electron and hole. Each method's edges are its own highest filled and lowest empty levels of the same cell with nothing added. They can be tail states, and they and the film's own traps can lie on the miscoordinated atoms that a fast quench leaves. U is the level at which a charge gains an electron less that at which it loses one. It is given only at sites where every carrier is on or beside the defect, and the spin on the Ba changes in both steps with no bond between anions made or broken, so its mean needn't be the difference of the mean levels. A carrier counts as spread if under about half of it lies in a sphere of 15 atoms' volume. So small a cell can't hold a shallow, hydrogen-like state. A state with no unpaired electron is spin-restricted. Each method has its own state of each charge, which is the lowest that it found, except that one with a spread carrier has to be 0.7 eV lower to count, and one with a carrier trapped elsewhere 0.5 eV. Charges that weren't tried can be lower, as the film itself can trap further carriers. A bond is any contact within 0.45 Å of the covalent radii's sum that no third atom bridges at over 80°. Formation energies have the Fermi level at the method's own valence edge, and exchange atoms with bcc Ba and double hcp La. They leave out what the glass itself gained, where undoing the defect shows a gain. If the Ba held all the change, its formal valence would be the charge plus 3. An atom's spin or share is that in its Voronoi cell.", "charges_tried": ["0", "−1"], "site": "5 of 6", "place_angstrom": [9.29, 2.31, 6.63], "bonds_of_the_La_that_was_there_in_r2scan": "O at 2.30, O at 2.36, O at 2.44, O at 2.51, O at 2.58, O at 2.76, O at 2.78 Å", "the_host_cells_atoms_by_number_of_bonds_in_r2scan": {"La": {"5": 8, "6": 17, "7": 15, "8": 2}, "O": {"3": 3, "4": 47, "5": 12, "6": 1}}, "structure_before_relaxing_made_from_the_r2scan_host": {"lattice_angstrom": [[12.421, 0.421, 0.186], [0.425, 12.312, 0.241], [0.185, 0.238, 12.143]], "positions_angstrom": {"La1": [4.16, 7.69, 5.84], "La2": [9.65, 11.9, 9.86], "La3": [10.95, 7.91, 4.19], "La4": [7.41, 8.99, 4.88], "La5": [1.46, 9.87, 4.12], "La6": [0.98, 8.54, 7.6], "La7": [1.62, 6.64, 2.17], "La8": [3.49, 9.17, 10.96], "La9": [10.35, 8.55, 9.67], "La10": [2.48, 11.75, 0.96], "La11": [3.89, 10.97, 7.68], "La12": [0.43, 1.17, 6.45], "La13": [2.88, 1.97, 9.9], "La14": [11.09, 0.85, 3.43], "La15": [5.96, 11.67, 10.76], "La16": [8.38, 11.49, 2.75], "La17": [4.83, 6.02, 12.04], "La18": [8.47, 5.75, 6.68], "La19": [6.52, 2.39, 9.13], "La20": [6.88, 8.6, 8.55], "La21": [10.77, 6.17, 0.32], "La22": [4.8, 8.68, 2.32], "La23": [4.47, 5.54, 8.35], "La24": [11.04, 4.44, 4.1], "La25": [4.81, 12.5, 3.65], "La26": [1.34, 4.95, 6.2], "La27": [11.62, 10.38, 1.04], "La28": [1.58, 5.58, 10.2], "La29": [1.01, 11.6, 9.94], "La30": [7.2, 2.44, 3.92], "La31": [7.65, 8.65, 12.23], "La32": [7.83, 6.08, 2.73], "La33": [10.48, 10.85, 6.29], "La34": [1.57, 3.12, 1.08], "La35": [8.09, 5.39, 10.48], "La36": [11.13, 4.41, 8.86], "La37": [4.08, 2.4, 6.28], "La38": [5.24, 2.47, 0.69], "La39": [7.07, 12.0, 6.69], "La40": [11.02, 2.14, 12.18], "La41": [4.62, 4.96, 3.65], "O42": [3.0, 7.71, 3.79], "O43": [6.21, 4.19, 10.94], "O44": [0.93, 1.55, 11.61], "O45": [8.65, 6.51, 12.48], "O46": [6.22, 6.57, 7.38], "O47": [10.91, 5.13, 6.61], "O48": [0.17, 11.58, 5.33], "O49": [8.94, 6.93, 8.77], "O50": [10.26, 6.12, 2.58], "O51": [5.58, 9.43, 6.55], "O52": [8.47, 3.92, 8.38], "O53": [4.4, 3.28, 8.46], "O54": [2.92, 3.92, 11.28], "O55": [3.86, 4.99, 5.91], "O56": [12.84, 6.0, 4.26], "O57": [6.54, 7.21, 10.6], "O58": [2.16, 9.82, 9.03], "O59": [6.74, 2.1, 6.32], "O60": [6.37, 0.97, 2.03], "O61": [1.81, 2.81, 5.64], "O62": [5.86, 7.16, 4.21], "O63": [1.36, 10.24, 11.85], "O64": [5.23, 9.75, 0.22], "O65": [5.13, 9.86, 9.39], "O66": [8.86, 0.67, 4.42], "O67": [4.46, 12.48, 5.9], "O68": [12.52, 8.84, 2.68], "O69": [11.47, 10.37, 8.65], "O70": [3.43, 11.86, 10.85], "O71": [0.65, 5.27, 0.39], "O72": [5.96, 6.87, 1.39], "O73": [3.56, 6.82, 10.21], "O74": [2.58, 9.47, 6.21], "O75": [9.76, 10.01, 4.17], "O76": [1.96, 0.55, 8.1], "O77": [4.83, 2.62, 4.08], "O78": [1.05, 4.01, 8.54], "O79": [11.15, 2.11, 8.19], "O80": [6.52, 4.14, 2.39], "O81": [6.75, 11.35, 4.43], "O82": [8.04, 13.15, 10.68], "O83": [10.39, 4.28, 11.19], "O84": [0.61, 11.32, 2.32], "O85": [4.95, 1.61, 10.93], "O86": [12.11, 9.07, 5.85], "O87": [11.63, 2.87, 2.13], "O88": [8.2, 9.97, 10.22], "O89": [8.64, 4.17, 4.69], "O90": [7.45, 9.22, 2.36], "O91": [10.29, 12.47, 1.75], "O92": [10.29, 8.6, -0.15], "O93": [3.28, 4.7, 1.86], "O94": [2.38, 6.64, 7.57], "O95": [11.16, 2.42, 5.19], "O96": [3.21, 1.4, 1.52], "O97": [11.44, 12.35, 11.29], "O98": [5.79, 12.6, 8.54], "O99": [9.22, 12.53, 7.67], "O100": [3.27, 7.61, 0.82], "O101": [3.46, 10.71, 2.91], "O102": [8.82, 7.14, 4.86], "O103": [11.84, 6.82, 9.96], "O104": [8.43, 9.8, 6.94], "Ba105": [9.29, 2.31, 6.63]}}, "gap_in_hse06_ev": 4.7, "gap_in_r2scan_ev": 3.69, "levels": [{"charges": "0/−1", "above_valence_edge_in_hse06_ev": 0.49, "below_conduction_edge_in_hse06_ev": 4.21, "above_valence_edge_in_r2scan_ev": 0.29, "notes_on_hse06": ["Here the spin changes on the atoms beside the Ba, and hardly on the Ba itself."]}], "vertical_levels": [{"from_charge": "0", "to_charge": "−1", "above_valence_edge_in_hse06_ev": 1.89, "below_conduction_edge_in_hse06_ev": 2.81}], "states_in_hse06": [{"charge": "0", "unpaired_electrons": 1, "carriers": "on or beside the defect", "lowest_of_the_charges_tried_at_fermi_levels": "below 0.49 eV", "formation_energy_in_r2scan_ev": 4.07, "bonds_of_the_added_Ba": "O at 2.44, O at 2.54, O at 2.66, O at 2.68, O at 2.79, O at 2.90, O at 3.01, O at 3.03 Å", "atoms_with_most_spin": [{"atom": "O47", "spin": 0.77, "from_the_added_atom_angstrom": 3.0, "bonds": "La at 2.57, La at 2.65, La at 2.79, La at 2.92, Ba at 3.03 Å"}, {"atom": "O95", "spin": 0.22, "from_the_added_atom_angstrom": 2.5, "bonds": "La at 2.29, La at 2.38, La at 2.44, Ba at 2.54 Å"}], "other_minima": [{"uncorrected_energy_over_this_in_hse06_ev": -0.43, "unpaired_electrons": 1, "carriers": "some trapped elsewhere in the film"}, {"uncorrected_energy_over_this_in_hse06_ev": -0.2, "unpaired_electrons": 1, "carriers": "some trapped elsewhere in the film"}], "unpaired_electrons_tried_in_either_method": [1], "starts": {"HSE06": 3, "r²SCAN": 10}, "largest_force_ev_per_angstrom": 0.032, "relaxed_positions_of_atoms_that_moved_over_0.15_angstrom": {"La18": [8.27, 5.68, 6.69], "La24": [11.02, 4.45, 3.91], "La36": [11.18, 4.2, 9.03], "O47": [11.05, 4.79, 6.53], "O52": [8.41, 3.99, 8.51], "O61": [1.9, 2.76, 5.76], "O69": [11.37, 10.19, 8.58], "O79": [11.42, 1.98, 8.49], "O89": [8.6, 4.27, 4.52], "O95": [11.37, 2.59, 5.19], "O99": [9.24, 12.36, 7.71], "O103": [11.73, 6.66, 10.01]}}, {"charge": "−1", "unpaired_electrons": 0, "lowest_of_the_charges_tried_at_fermi_levels": "above 0.49 eV", "formation_energy_in_r2scan_ev": 4.36, "correction_included_in_hse06_ev": 0.06, "bonds_of_the_added_Ba": "O at 2.46, O at 2.57, O at 2.69, O at 2.70, O at 2.72, O at 2.93, O at 2.95, O at 3.15 Å", "unpaired_electrons_tried_in_either_method": [0], "starts": {"HSE06": 2, "r²SCAN": 8}, "largest_force_ev_per_angstrom": 0.032, "relaxed_positions_of_atoms_that_moved_over_0.15_angstrom": {"O52": [8.35, 4.01, 8.51], "O66": [8.88, 0.71, 4.24], "O69": [11.4, 10.23, 8.59], "O79": [11.4, 2.08, 8.36], "O89": [8.6, 4.27, 4.56], "O95": [11.37, 2.45, 5.08], "O99": [9.24, 12.36, 7.67]}}]}